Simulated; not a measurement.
{"formula": "PuRhBi", "space_group": "Pnma", "property": "relaxed structure and formation energy", "method": {"name": "r²SCAN", "program": "dft", "known_error": "On compounds of Pa to Cm in our tests, with or without rVV10, it missed over 50 measured formation enthalpies by 0.07 to 0.08 eV per atom and 147 volumes by 2.2% on average."}, "notes": ["A learned potential took the relaxation's first steps, and DFT finished it. No distortion of lower symmetry was looked for, except any that an order of spins or orbitals brings, so the crystal may be unstable against one.", "The values with spin–orbit coupling rest on a further run, with no atom moved and the spins started along c. All the others leave it out. With Pa to Cm we haven't tested the coupling's effect on the formation energy against measurement, and it can differ much between functionals and between programs.", "The hull is built from a list of measured and predicted phases of these elements, in the same method. Most of those were relaxed by a learned potential and then loosely by DFT, which in a few left the potential's cell as it was.", "In our tests the cohesive energies of 22 transition metals missed by 0.4 eV per atom on average, and a compound carries its elements' errors in proportion.", "In our tests the cohesive energies of Th to Cm missed by up to 1 eV per atom.", "Without spin–orbit coupling, which lowers free atoms of Tl, Pb, Bi and Po, the cohesive energy is too high.", "The density takes Pu's mass number as 244.", "The states at the Fermi level are averaged over about 0.1 eV.", "Our list of phases has no other structure of this formula, so none was compared.", "A partly filled 5f shell has several states in r²SCAN, and a calculation can end in one that is up to 0.1 eV per atom above the lowest, with another gap and another ranking of the magnetic orders. In our tests, r²SCAN's volumes for metals with moments on plutonium ran from 6% too small to 10% too large.", "The moments on plutonium are the spins alone, without the orbital moment, which opposes the spin and is usually as large or larger. The real moments on plutonium, and their order, may be quite different, and in many such metals they vanish. With five 5f electrons plutonium's real moment is about 1 μB at most, and with six it is zero, so a larger spin here doesn't mean a larger real moment.", "Plutonium has no stable isotope, so this crystal is radioactive.", "DFT can miss strong correlation in the 5f bands of plutonium, so the real states at the Fermi level may be quite different.", "r²SCAN can give a metal moments that are too large, or that the real one lacks, and can choose the wrong order."], "caution": "Some of these results are doubtful; see the notes after them.", "values": {"formation_energy_eV_per_atom": -0.635, "energy_above_hull_meV_per_atom": 0, "cohesive_energy_eV_per_atom": 4.29, "band_gap_eV": 0.0, "states_at_fermi_level_per_eV_per_atom": 0.65, "unenhanced_sommerfeld_coefficient_mJ_per_K2_per_mol_of_atoms": 1.54, "density_g_per_cm3": 13.25, "volume_Å3_per_atom": 23.22, "magnetic_order": "antiferromagnetic", "kind_of_order_is_decided_in_this_method": true, "net_moment_μB_per_formula_unit": 0.0, "formation_energy_with_spin_orbit_eV_per_atom": -0.583, "band_gap_with_spin_orbit_eV": 0.0, "states_at_fermi_level_with_spin_orbit_per_eV_per_atom": 0.68, "dimensions_of_bonding": 3, "is_polar": false, "nearest_neighbours_Å": {"Rh–Bi": 2.74, "Pu–Rh": 2.82}, "neighbours": {"Pu": "6 Rh (1 at 2.82, 3 at 3.40 and 2 at 3.41 Å) and 6 Bi (2 at 3.27, 2 at 3.35 and 2 at 3.39 Å)", "Rh": "4 Bi (2 at 2.74, 1 at 2.75 and 1 at 2.93 Å) and 6 Pu (1 at 2.82, 3 at 3.40 and 2 at 3.41 Å)", "Bi": "4 Rh (2 at 2.74, 1 at 2.75 and 1 at 2.93 Å) and 6 Pu (2 at 3.27, 2 at 3.35 and 2 at 3.39 Å)"}, "shortest_distances_of_other_pairs_Å": {"Pu–Pu": 3.79, "Bi–Bi": 3.86}, "lowest_mixture_of_other_formulas": [{"formula": "PuBi", "space_group": "Fm-3m", "share_of_atoms": 0.476, "formation_energy_eV_per_atom": -0.771, "structure_is_from": "the Materials Project"}, {"formula": "PuRh3", "space_group": "Pm-3m", "share_of_atoms": 0.381, "formation_energy_eV_per_atom": -0.524}, {"formula": "RhBi2", "space_group": "P2_1/c", "share_of_atoms": 0.143, "formation_energy_eV_per_atom": -0.22, "structure_is_from": "the Materials Project"}], "energy_above_that_mixture_meV_per_atom": -36}, "structure": {"cell": {"a": 7.371, "b": 4.838, "c": 7.814}, "sites": [["Pu", "4c", 0.0159, 0.25, 0.1929], ["Rh", "4c", 0.2817, 0.25, 0.9325], ["Bi", "4c", 0.1785, 0.25, 0.5938]], "relaxed_in": "r²SCAN", "before_relaxation": {"source": "a calculated one, made by putting other elements into a structure from the Materials Project or the Crystallography Open Database and relaxing it with the learned potential PET-OMat", "space_group": "Pnma", "cell": {"a": 6.994, "b": 4.882, "c": 8.084}, "sites": [["Pu", "4c", 0.0186, 0.25, 0.1948], ["Rh", "4c", 0.2559, 0.25, 0.926], ["Bi", "4c", 0.173, 0.25, 0.5879]]}}, "notes_on_the_results": {"notes": ["The formation energy is relative to distorted δ-Pu (not its usual form, antiferromagnetic in r²SCAN, unlike the real metal), fcc Rh and rhombohedral Bi.", "The relaxed crystal is itself among the listed phases, one built by analogy with a form of CeRhBi.", "In its magnetic order, a distortion strains the crystal by up to 0.2% and shifts atoms by up to 0.01 Å, which is averaged out in the structure that is given."]}, "run_times": {"relaxation_and_ground_state": ["The learned potential PET-OMat, first guess at the structure, which DFT may not use (12 atoms): 16 s on 4 vCPUs (Intel Xeon).", "r²SCAN single point (12 atoms, 54 k-points, spin-polarised): 15 min on 4 vCPUs (Intel Xeon).", "r²SCAN single point, 14 runs (spin-polarised): from 74 s (12 atoms, 168 k-points, light settings) to 9.3 min (24 atoms, 100 k-points, light settings) on 16 vCPUs, summing to 43 min.", "r²SCAN single point, 2 runs (24 atoms, spin-polarised, light settings): 17 min (90 k-points) and 27 min (105 k-points) on 32 vCPUs.", "r²SCAN relaxation, 2 runs (spin-polarised): 6.5 min (12 atoms, 144 k-points, 11 steps) and 13 min (24 atoms, 72 k-points, 9 steps) on 16 vCPUs (AMD EPYC).", "r²SCAN single point, with its SCF unconverged, 2 runs (24 atoms, spin-polarised, light settings): 3.4 min (90 k-points) and 6.2 min (105 k-points) on 16 vCPUs (AMD EPYC).", "r²SCAN single point with band energies (24 atoms, 160 k-points, bands at 134 k-points, spin-polarised): 4.7 min on 16 vCPUs (AMD EPYC).", "r²SCAN single point with density of states (24 atoms, 36 k-points, 288-point k-mesh for the density of states, spin-polarised): 1.8 min on 16 vCPUs (AMD EPYC).", "r²SCAN+SOC single point with density of states (24 atoms, 36 k-points, 288-point k-mesh for the density of states): 60 min on 16 vCPUs (AMD EPYC).", "Together these used 62 vCPU-hours."]}}